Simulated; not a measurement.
{"formula": "Al4Sb3As", "space_group": "P-43m", "property": "core-level binding energy in X-ray photoemission", "of": {"line": "Al 2p3/2"}, "method": {"name": "HSE06 without the valence electrons' spin–orbit coupling, with a core electron taken out of one atom in a supercell of 32 atoms, and the valence electrons relaxed (ΔSCF)", "program": "dft", "known_error": "In our tests without moments, this calculation in HSE06 missed 25 measured lines of B to Ti by 0.45 eV on average, mostly on the low side."}, "notes": ["The hole leaves the supercell charged. The DFT code adds 0.22 eV for its periodic images, with the electrons' permittivity of 9.8 that it gives in r²SCAN.", "Counted from the valence band's top, an energy tells as much of that top as of the atom's charge, and a spectrum that is counted from the Fermi level would lie higher.", "If the valence band's top is mainly of the p states of Sb, spin–orbit coupling would raise it, and the energy with it, by tenths of an eV.", "The energies are the calculation's own, with no measured line to set their scale. In the supercell, the DFT code's search for a lower state of the electrons was off. Satellites, vibrations and surfaces are left out.", "The remaining notes are on the crystal's structure and ground state.", "Without spin–orbit coupling, a narrow gap in r²SCAN+rVV10 of a compound of Sb, Te, Hg or Tl can be too wide as well as too narrow.", "With spin–orbit coupling a gap in r²SCAN+rVV10 is usually too narrow, so it needn't be nearer the real one than the gap without."], "structure": {"cell": {"a": 6.035}, "sites": [["Al", "4e", 0.2402, 0.2402, 0.2402], ["Sb", "3c", 0, 0.5, 0.5], ["As", "1a", 0, 0, 0]], "relaxed_in": "r²SCAN+rVV10", "starting_structure": "an ordered model of a disordered alloy, made by putting other elements into a structure from the Materials Project or the Crystallography Open Database and relaxing it with the learned potential PET-OMat"}, "values": {"binding_energy_from_the_valence_band_top_eV": 72.93, "counted_from": "the valence band's top"}, "ground_state": {"method": "r²SCAN+rVV10", "program": "dft", "energy_above_hull_meV_per_atom": 25, "magnetic_order": "none"}, "notes_on_the_results": {"notes": ["The same calculation in plain r²SCAN gives 74.61 eV. Part of that difference is the core's own, and alike in all of the element's crystals."]}, "run_times": {"this_property": ["HSE06 single point (8 atoms, 32 k-points): 11 s on 16 vCPUs (AMD EPYC).", "r²SCAN DFPT permittivity and Born charges with their ground state (8 atoms, 128 k-points, 432-point k-mesh for the density and further k-points of its own for the field's response): 31 s on 16 vCPUs (AMD EPYC).", "pydefect, image-charge correction: 2 s on 4 vCPUs (AMD EPYC).", "HSE06 ΔSCF core-level binding energy from a ground state and a spin-polarised core-hole run (32 atoms, 2×2×2 k-mesh): 7.8 min on 16 vCPUs (AMD EPYC).", "r²SCAN+rVV10 single point (8 atoms, 32 k-points): 6 s on 4 vCPUs (AMD EPYC).", "r²SCAN single point (8 atoms, 32 k-points): 5 s on 4 vCPUs (AMD EPYC).", "r²SCAN ΔSCF core-level binding energy from a ground state and a spin-polarised core-hole run (32 atoms, 2×2×2 k-mesh): 21 s on 16 vCPUs (AMD EPYC).", "Together these used 2.4 vCPU-hours."]}}